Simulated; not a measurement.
{"formula": "Eu(NH3)2(BH4)2", "space_group": "Pbcn", "property": "relaxed structure and formation energy", "method": {"name": "r²SCAN+rVV10", "program": "dft", "known_error": "On layered crystals in our tests, it missed measured formation enthalpies by 0.08 eV per atom and volumes by 1.9% on average. Its competing phases and elements may have used any of our builds. Put on one zero, their energies agreed within 0.13 meV per atom in nine of ten, but about one magnetic run in fifty ended in another state."}, "notes": ["A learned potential took the relaxation's first steps, and DFT finished it. No distortion of lower symmetry was looked for, except any that an order of spins or orbitals brings, so the crystal may be unstable against one.", "The hull is built from a list of measured and predicted phases of these elements, in the same method. Most of those were relaxed by a learned potential and then loosely by DFT, which in a few left the potential's cell as it was.", "The formation energy leaves out zero-point energy, which matters with so much hydrogen, and in our tests those of compounds rich in N–H bonds lay 0.06 to 0.19 eV per atom below their measured enthalpies.", "A label such as H1 counts that element's sites, in the structure's order.", "Our list of phases has no other structure of this formula, so none was compared.", "r²SCAN can make the volume of a compound of divalent Eu 5% too small.", "r²SCAN+rVV10 can choose the wrong magnetic order, or give one to a crystal that really has none."], "caution": "Some of these results are doubtful; see the notes after them.", "structure": {"cell": {"a": 6.536, "b": 8.233, "c": 12.366}, "sites": [["N", "8d", 0.2555, 0.2432, 0.0823], ["H", "8d", 0.0941, 0.45, 0.3913], ["H", "8d", 0.1114, 0.0199, 0.394], ["H", "8d", 0.1052, 0.2955, 0.609], ["H", "8d", 0.1715, 0.3314, 0.8368], ["H", "8d", 0.2207, 0.1707, 0.0183], ["H", "8d", 0.2207, 0.1452, 0.5496], ["H", "8d", 0.2432, 0.0249, 0.7522], ["Eu", "4c", 0, 0.2409, 0.25], ["B", "8d", 0.2262, 0.4734, 0.8442]], "relaxed_in": "r²SCAN+rVV10", "before_relaxation": {"source": "a guess, made by putting other elements into another crystal's structure, and relaxing or resizing it with learned potentials", "space_group": "Pbcn", "cell": {"a": 6.601, "b": 8.363, "c": 12.655}, "sites": [["N", "8d", 0.2489, 0.2406, 0.0851], ["H", "8d", 0.1038, 0.4426, 0.3851], ["H", "8d", 0.107, 0.0151, 0.3822], ["H", "8d", 0.1127, 0.2976, 0.6108], ["H", "8d", 0.171, 0.3403, 0.831], ["H", "8d", 0.2137, 0.1709, 0.0217], ["H", "8d", 0.2282, 0.1481, 0.5549], ["H", "8d", 0.2467, 0.029, 0.746], ["Eu", "4c", 0, 0.2343, 0.25], ["B", "8d", 0.2289, 0.4795, 0.8366]]}}, "values": {"formation_energy_eV_per_atom": -0.423, "energy_above_hull_meV_per_atom": 0, "cohesive_energy_eV_per_atom": 3.44, "band_gap_eV": 1.31, "gap_is_direct": true, "least_direct_gap_eV": 1.31, "density_g_per_cm3": 2.15, "volume_Å3_per_atom": 8.76, "magnetic_order": "ferromagnetic", "kind_of_order_is_decided_in_this_method": false, "net_moment_μB_per_formula_unit": 7.0, "dimensions_of_bonding": 2, "is_polar": false, "nearest_neighbours_Å": {"N–H": 1.02, "H–B": 1.22, "H–Eu": 2.47}, "neighbours": {"N": "3 H at 1.02 Å and 1 Eu at 2.66 Å", "H1, H2 and H4": "1 B at 1.22 to 1.23 Å and 1 Eu at 2.47 to 2.65 Å", "H3, H5 and H6": "1 N at 1.02 Å", "H7": "1 B at 1.23 Å and 2 Eu at 2.56 and 2.71 Å", "Eu": "10 H at 2.47 to 2.71 Å and 2 N at 2.66 Å (N–Eu–N 179°)", "B": "4 H (1 at 1.22 and 3 at 1.23 Å)"}, "shortest_distances_of_other_pairs_Å": {"Eu–B": 2.77}, "lowest_mixture_of_other_formulas": [{"formula": "H2", "space_group": "I4/mmm", "share_of_atoms": 0.605, "formation_energy_eV_per_atom": -0.004, "structure_is_from": "the Materials Project"}, {"formula": "BN", "space_group": "P6_3/mmc", "share_of_atoms": 0.21, "formation_energy_eV_per_atom": -1.409, "structure_is_from": "the Materials Project"}, {"formula": "Eu2H5", "space_group": "I4_1/amd", "share_of_atoms": 0.184, "formation_energy_eV_per_atom": -0.626, "structure_is_by_analogy": true}], "energy_above_that_mixture_meV_per_atom": -8}, "notes_on_the_results": {"notes": ["The strongest bonds, judged by their lengths, form layers, and the shortest contact between those is H–H at 2.22 Å. Between atoms other than H it is N–B at 3.51 Å.", "The formation energy is relative to N₂ molecules, H₂ molecules, distorted bcc Eu (antiferromagnetic in r²SCAN+rVV10) and α-rhombohedral B.", "The relaxed crystal is itself among the listed phases, one built by analogy with a form of CaB₂N₂H₁₄.", "The magnetic order is undecided, since the lowest states are too close to rank with confidence.", "The band gap is direct, at Γ. Both edges of the gap belong to the majority spin. r²SCAN puts europium's filled 4f states too high, so the real gap may be much wider than r²SCAN's."]}, "run_times": {"relaxation_and_ground_state": ["The learned potential PET-OMat, first guess at the structure, which DFT may not use (76 atoms): 14 s on 4 vCPUs (AMD EPYC).", "r²SCAN+rVV10 single point, 16 runs (spin-polarised): from 7 s (76 atoms, 18 k-points, light settings) to 81 s (152 atoms, 9 k-points, light settings) on 16 vCPUs, summing to 6.5 min.", "r²SCAN+rVV10 relaxation, 5 runs (spin-polarised): from 32 s (76 atoms, 18 k-points, 11 steps) to 1.8 min (152 atoms, 36 k-points, 2 steps) on 16 vCPUs, summing to 5.4 min.", "r²SCAN+rVV10 single point with band energies, 2 runs (76 atoms, 72 k-points, spin-polarised): 77 s (bands at 4 k-points) and 1.7 min (bands at 36 k-points) on 16 vCPUs (Intel Xeon).", "Together these used 4.0 vCPU-hours."]}}